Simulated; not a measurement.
{"formula": "SrGaOsO5", "space_group": "C2/c", "property": "relaxed structure and formation energy", "method": {"name": "r²SCAN", "program": "dft", "known_error": "On oxides and halides in our tests, it missed measured formation enthalpies by 0.07 eV per atom and volumes by 1% on average. Its competing phases and elements may have used any of our builds. Put on one zero, their energies agreed within 0.13 meV per atom in nine of ten, but about one magnetic run in fifty ended in another state."}, "notes": ["A learned potential took the relaxation's first steps, and DFT finished it. No distortion of lower symmetry was looked for, except any that an order of spins or orbitals brings, so the crystal may be unstable against one.", "The values with spin–orbit coupling rest on a further run, with no atom moved and the spins started along c. All the others leave it out.", "The hull is built from a list of measured and predicted phases of these elements, in the same method. Most of those were relaxed by a learned potential and then loosely by DFT, which in a few left the potential's cell as it was.", "In our tests the cohesive energies of 22 transition metals missed by 0.4 eV per atom on average, and a compound carries its elements' errors in proportion.", "A label such as O1 counts that element's sites, in the structure's order.", "Our list of phases has no other structure of this formula, so none was compared.", "Its gap is called direct or indirect in the zone of the magnetic cell, which is twice as large as the crystal's primitive cell and folds its bands.", "With spin–orbit coupling a gap in r²SCAN is usually too narrow, so it needn't be nearer the real one than the gap without.", "The magnetic orders were compared without spin–orbit coupling, which is strong on Os, and can change which is lowest.", "r²SCAN can choose the wrong magnetic order, or give one to a crystal that really has none."], "caution": "Some of these results are doubtful; see the notes after them.", "structure": {"cell": {"a": 6.808, "b": 9.193, "c": 7.308, "beta": 113.89}, "sites": [["Sr", "4e", 0, 0.3337, 0.25], ["Ga", "4e", 0, 0.6909, 0.25], ["Os", "4a", 0, 0, 0], ["O", "4e", 0, 0.0562, 0.25], ["O", "8f", 0.0995, 0.1998, 0.5952], ["O", "8f", 0.199, 0.4372, 0.9218]], "relaxed_in": "r²SCAN", "before_relaxation": {"source": "a calculated one from the Alexandria database", "space_group": "C2/c", "cell": {"a": 6.911, "b": 9.315, "c": 7.363, "beta": 114.09}, "sites": [["Sr", "4e", 0, 0.3331, 0.25], ["Ga", "4e", 0, 0.6919, 0.25], ["Os", "4a", 0, 0, 0], ["O", "4e", 0, 0.0413, 0.25], ["O", "8f", 0.0987, 0.203, 0.5906], ["O", "8f", 0.1981, 0.4395, 0.9171]]}}, "values": {"formation_energy_eV_per_atom": -2.033, "energy_above_hull_meV_per_atom": 0, "cohesive_energy_eV_per_atom": 5.4, "band_gap_eV": 1.29, "gap_is_direct": false, "least_direct_gap_eV": 1.32, "density_g_per_cm3": 6.79, "volume_Å3_per_atom": 13.07, "magnetic_order": "antiferromagnetic", "kind_of_order_is_decided_in_this_method": true, "net_moment_μB_per_formula_unit": 0.0, "formation_energy_with_spin_orbit_eV_per_atom": -2.035, "band_gap_with_spin_orbit_eV": 0.96, "dimensions_of_bonding": 3, "is_polar": false, "nearest_neighbours_Å": {"Ga–O": 1.84, "Os–O": 1.9, "Sr–O": 2.51}, "neighbours": {"Sr": "9 O (7 at 2.51 to 2.64 and 2 at 3.34 Å) and 1 Ga at 3.28 Å [2 more O at 3.75 Å]", "Ga": "4 O (2 at 1.84 and 2 at 1.85 Å) [GaO₄ tetrahedron, angles 101 to 115°]", "Os": "6 O (2 at 1.90 and 4 at 1.98 Å) [OsO₆ octahedron]", "O1": "2 Os at 1.90 Å (148° apart) and 1 Sr at 2.55 Å", "O2": "1 Ga at 1.84 Å, 1 Os at 1.98 Å (Ga–O–Os 124°) and 2 Sr at 2.51 and 2.64 Å", "O3": "1 Ga at 1.85 Å, 1 Os at 1.98 Å (Ga–O–Os 140°) and 2 Sr at 2.54 and 3.34 Å"}, "shortest_distances_of_other_pairs_Å": {"Ga–Os": 3.38, "Sr–Os": 3.5, "Os–Os": 3.65}, "lowest_mixture_of_other_formulas": [{"formula": "Sr4Os6O19", "space_group": "I23", "share_of_atoms": 0.604, "formation_energy_eV_per_atom": -1.815, "structure_is_from": "Alexandria"}, {"formula": "SrGa2O4", "space_group": "P2_1/c", "share_of_atoms": 0.263, "formation_energy_eV_per_atom": -2.46, "structure_is_from": "the Materials Project"}, {"formula": "SrGa12O19", "space_group": "P6_3mc", "share_of_atoms": 0.133, "formation_energy_eV_per_atom": -2.172, "structure_is_from": "the Materials Project"}], "energy_above_that_mixture_meV_per_atom": -2}, "notes_on_the_results": {"notes": ["Through its 9 O, Sr shares edges with 4 Sr, 3 Ga and 4 Os, and corners with 2 Ga and 2 Os. Through its 4 O, Ga shares edges with 3 Sr, and corners with 2 Sr and 4 Os. Through its 6 O, Os shares edges with 4 Sr, and corners with 2 Sr, 4 Ga and 2 Os (Os–O–Os 148°).", "The formation energy is relative to fcc Sr (ferromagnetic in r²SCAN, unlike the real metal; the moments lower that metal by about 8 meV per Sr atom), α-Ga, hcp Os and O₂ molecules.", "The relaxed crystal is itself among the listed phases, one from our own calculations.", "Its band edges weren't searched for again with spin–orbit coupling, so its gap with that may be too wide.", "Without a U, the gap in r²SCAN of a compound with moments on an open d shell can be several times too narrow."]}, "run_times": {"relaxation_and_ground_state": ["The learned potential PET-MAD, first guess at the structure, which DFT may not use (16 atoms): 15 s on 4 vCPUs (AMD EPYC).", "r²SCAN single point, 2 runs (16 atoms): 26 s (48 k-points, spin-polarised) and 26 s (144 k-points, light settings) on 4 vCPUs (Intel Xeon).", "r²SCAN single point, 14 runs (spin-polarised): from 6 s (16 atoms, 180 k-points, light settings) to 89 s (32 atoms, 90 k-points, light settings) on 16 vCPUs, summing to 6.5 min.", "r²SCAN relaxation, 4 runs (spin-polarised): from 24 s (16 atoms, 175 k-points, 9 steps) to 96 s (32 atoms, 50 k-points, 6 steps) on 16 vCPUs, summing to 3.1 min.", "r²SCAN single point with band energies, 4 runs (32 atoms, spin-polarised): from 29 s (96 k-points, bands at 10 k-points) to 67 s (96 k-points, bands at 37 k-points) on 16 vCPUs (Intel Xeon), summing to 2.9 min.", "r²SCAN+SOC single point with band energies (32 atoms, 20 k-points, bands at 11 k-points): 58 s on 16 vCPUs (Intel Xeon).", "Together these used 3.7 vCPU-hours."]}}